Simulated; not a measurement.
{"formula": "ScGaO3", "space_group": "P6_3cm", "property": "band gap", "method": {"name": "HSE06, without phonons or spin–orbit coupling, but for the values that name the coupling", "program": "our DFT code"}, "notes": ["HSE06's band edges were sought on its k-mesh, at points where the ground state's bands lie at or near their edges, and where its own levels pointed to a narrower gap. So a place that symmetry doesn't fix is usually taken from those bands, and is only rough.", "Coordinates of k are in the reciprocal axes of the conventional cell."], "caution": "The crystal's structure or ground state is in some doubt; see the notes after the results.", "structure": {"cell": {"a": 5.719, "c": 11.507}, "sites": [["Sc", "2a", 0, 0, 0], ["Sc", "4b", "1/3", "2/3", 0.0386], ["Ga", "6c", 0.3339, 0, 0.2731], ["O", "2a", 0, 0, 0.2988], ["O", "4b", "1/3", "2/3", 0.2519], ["O", "6c", 0.306, 0, 0.106], ["O", "6c", 0.3611, 0, 0.438]], "relaxed_in": "r²SCAN", "starting_structure": "a calculated one from the Materials Project"}, "values": {"band_gap_eV": 4.99, "gap_type": "indirect", "valence_top_at": "near k = (0.43, 0, 0)", "conduction_bottom_at": "Γ", "least_direct_gap_eV": 5.1, "least_direct_gap_at": "Γ", "band_gap_with_spin_orbit_eV": 4.99}, "ground_state": {"method": "r²SCAN", "program": "our DFT code", "energy_above_hull_meV_per_atom": 0, "band_gap_eV": 3.93, "magnetic_order": "none"}, "notes_on_the_results": {"notes": ["Spin–orbit coupling doesn't change the gap in r²SCAN on this structure, and so is taken not to change HSE06's.", "The remaining notes are on the crystal's structure and ground state.", "Only estimates put some other structures of this formula higher, so one may still be lower. They rest partly on a stored DFT result in VASP's r²SCAN, shifted by a fit to the scale of our DFT code's r²SCAN, and partly on a structure that a learned potential relaxed, and DFT didn't."], "on_the_method": {"known_error": "In our tests on crystals other than halides to which it gave 4 to 6 eV, HSE06 missed 14 measured band gaps by 0.4 eV on average, nearly always too narrow, and 28 edges of absorption by as much, either way."}}, "run_times": {"this_property": ["Our DFT code, HSE06 single point with band energies (30 atoms, 32 k-points, bands at 3 k-points): 58 s on 16 vCPUs (AMD EPYC).", "Our DFT code, r²SCAN+SOC single point with band energies (30 atoms, 32 k-points, with a search for the band edges over many further k-points): 71 s on 16 vCPUs (AMD EPYC).", "Together these used 34 vCPU-minutes.", "Of these, the runs added for a study of the band edges with spin–orbit coupling (methods run: r²SCAN+SOC) used 19 vCPU-minutes.", "A calculation may also rest on runs that weren't added for it."]}}